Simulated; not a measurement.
{"formula": "Mo2Ru5AlB2", "space_group": "P4/mbm", "property": "relaxed structure and formation energy", "method": {"name": "r²SCAN", "program": "dft", "known_error": "On alloys and other crystals with few anions or none in our tests, it missed measured formation enthalpies by 0.05 eV per atom and volumes by 1.5% on average. Its competing phases and elements may have used any of our builds. Put on one zero, their energies agreed within 0.13 meV per atom in nine of ten, but about one magnetic run in fifty ended in another state."}, "notes": ["A learned potential took the relaxation's first steps, and DFT finished it. No distortion of lower symmetry was looked for, except any that an order of spins or orbitals brings, so the crystal may be unstable against one.", "The hull is built from a list of measured and predicted phases of these elements, in the same method. Most of those were relaxed by a learned potential and then loosely by DFT, which in a few left the potential's cell as it was.", "In our tests the cohesive energies of 22 transition metals missed by 0.4 eV per atom on average, and a compound carries its elements' errors in proportion.", "The states at the Fermi level are averaged over about 0.1 eV.", "A label such as Ru1 counts that element's sites, in the structure's order.", "Our list of phases has no other structure of this formula, so none was compared."], "values": {"formation_energy_eV_per_atom": -0.401, "energy_above_hull_meV_per_atom": 0, "cohesive_energy_eV_per_atom": 6.27, "band_gap_eV": 0.0, "states_at_fermi_level_per_eV_per_atom": 0.24, "unenhanced_sommerfeld_coefficient_mJ_per_K2_per_mol_of_atoms": 0.57, "density_g_per_cm3": 10.04, "volume_Å3_per_atom": 12.34, "magnetic_order": "none", "dimensions_of_bonding": 3, "is_polar": false, "nearest_neighbours_Å": {"Ru–B": 2.13, "Ru–Al": 2.54, "Mo–B": 2.57}, "neighbours": {"Mo": "3 B (1 at 2.57 and 2 at 2.85 Å), 10 Ru (2 at 2.75, 4 at 2.78 and 4 at 2.87 Å) and 2 Mo at 2.89 Å", "Ru1": "4 B at 2.18 Å, 6 Ru (4 at 2.70 and 2 at 2.89 Å) and 4 Mo at 2.75 Å", "Ru2": "2 B at 2.13 Å (85° apart), 2 Al at 2.54 Å, 6 Ru at 2.70 to 2.95 Å and 4 Mo (2 at 2.78 and 2 at 2.87 Å)", "Al": "8 Ru at 2.54 Å and 2 Al at 2.89 Å", "B": "6 Ru (4 at 2.13 and 2 at 2.18 Å) and 3 Mo (1 at 2.57 and 2 at 2.85 Å)"}, "shortest_distances_of_other_pairs_Å": {"Mo–Al": 3.4}, "lowest_mixture_of_other_formulas": [{"formula": "MoB", "space_group": "I4_1/amd", "share_of_atoms": 0.333, "formation_energy_eV_per_atom": -0.525, "structure_is_from": "the Materials Project"}, {"formula": "Ru", "share_of_atoms": 0.333}, {"formula": "MoRu4Al3", "space_group": "P4/mmm", "share_of_atoms": 0.267, "formation_energy_eV_per_atom": -0.634, "structure_is_from": "Alexandria"}, {"formula": "RuB", "space_group": "P-6m2", "share_of_atoms": 0.067, "formation_energy_eV_per_atom": -0.356, "structure_is_by_analogy": true}], "energy_above_that_mixture_meV_per_atom": -33}, "structure": {"cell": {"a": 9.239, "c": 2.891}, "sites": [["Mo", "4g", 0.1786, 0.6786, 0], ["Ru", "2c", 0, 0.5, 0.5], ["Ru", "8j", 0.0675, 0.2156, 0.5], ["Al", "2a", 0, 0, 0], ["B", "4g", 0.375, 0.875, 0]], "relaxed_in": "r²SCAN", "before_relaxation": {"source": "a calculated one from the Alexandria database", "space_group": "P4/mbm", "cell": {"a": 9.309, "c": 2.913}, "sites": [["Mo", "4g", 0.1789, 0.6789, 0], ["Ru", "2c", 0, 0.5, 0.5], ["Ru", "8j", 0.0667, 0.2153, 0.5], ["Al", "2a", 0, 0, 0], ["B", "4g", 0.3748, 0.8748, 0]]}}, "notes_on_the_results": {"notes": ["The formation energy is relative to bcc Mo, hcp Ru, fcc Al and α-rhombohedral B.", "The relaxed crystal is itself among the listed phases, one from Alexandria.", "No lower state came from starting with parallel or opposed spins. The first, coarse run had moments, which died in the relaxation.", "Its electrons could fill whole bands, but these overlap the next by at least 1.83 eV."]}, "run_times": {"relaxation_and_ground_state": ["The learned potential PET-MAD, first guess at the structure, which DFT may not use (20 atoms): 12 s on 4 vCPUs (AMD EPYC).", "r²SCAN single point, 6 runs (20 atoms): from 22 s (126 k-points, light settings) to 38 s (126 k-points, spin-polarised, light settings) on 4 vCPUs (Intel Xeon), summing to 3.1 min.", "r²SCAN single point, 6 runs: from 9 s (20 atoms, 126 k-points, spin-polarised, light settings) to 50 s (40 atoms, 72 k-points, spin-polarised, light settings) on 16 vCPUs (Intel Xeon), summing to 2.4 min.", "r²SCAN relaxation, 2 runs (20 atoms, 144 k-points, spin-polarised, 4 steps): 26 to 27 s each on 16 vCPUs (Intel Xeon).", "r²SCAN single point with band energies (20 atoms, 162 k-points, bands at 120 k-points): 10 s on 16 vCPUs (AMD EPYC).", "Together these used 68 vCPU-minutes."]}}